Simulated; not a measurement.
{"formula": "Zr2Ga2Al", "space_group": "Fdd2", "property": "optical response and colour of a metal", "method": {"name": "r²SCAN", "program": "dft", "known_error": "In our tests on 21 metals, its reflectance near 633 nm missed the measured one by 4 percentage points in the median, but by 19 to 28 in copper, TiN and AuAl₂, and in an earlier test by 38 in VN."}, "notes": ["The spectrum is that of independent particles, without local fields or spin–orbit coupling. The free electrons' damping isn't calculated, but taken as 0.1 eV. The transitions between bands are smeared by 0.1 eV, and their lifetimes, which would smooth peaks and dips, are left out.", "A reflectance is a flat surface's at normal incidence, and the colour is that of its mirror reflection in daylight. They and ε are means over polarisations. The film is free-standing and has that mean ε, and the sunlight is AM1.5G. The sphere is far smaller than the wavelength, and a value for a range is a mean over photon energy.", "The lowest plasmon is taken as the first energy at which ε₁ rises through zero with an ε₂ under 2, or under 5 if that zero is sharp. The strongest peak of energy loss can lie far higher. Over 8 eV ε₁ often grazes zero, so the plasmon can be many eV wide, and another zero could have counted. Its energy hasn't been tested against measurement."], "caution": "The crystal's structure or ground state is in some doubt; see the notes after the results.", "values": {"unscreened_plasma_energy_of_free_electrons_eV": 3.33, "least_unscreened_plasma_energy_over_polarisations_eV": 2.66, "polarisation_of_plasmon_and_onset": "along c", "lowest_plasmon_eV": 16.16, "interband_onset_eV": null, "reflectance_percent": {"450 nm": 46, "550 nm": 49, "633 nm": 52, "650 nm": 52}, "permittivity_at_633_nm": {"ε1": 3.3, "ε2": 21}, "interband_ε2": {"0.5 eV": 45, "0.75 eV": 31, "1 eV": 24, "1.25 eV": 24, "1.5 eV": 24, "2 eV": 20, "3 eV": 14, "5 eV": 13}, "colour_CIELAB": {"L*": 76, "a*": 1, "b*": 4, "C*": 4}, "sunlight_absorbed_by_an_opaque_piece_percent": 47, "daylight_through_a_10_nm_film_percent": 25, "width_of_hyperbolic_range_eV": 0.0, "absorption_of_a_small_sphere_in_water_um2_per_um3": {"400 to 700 nm": 14, "700 to 1350 nm": 5.2}, "mean_interband_ε2_from_800_to_2500_nm": 28}, "structure": {"cell": {"a": 9.443, "b": 14.067, "c": 5.445}, "sites": [["Zr", "16b", 0.0753, 0.1985, 0], ["Ga", "16b", 0.0711, 0.1202, 0.5124], ["Al", "8a", 0, 0, 0.1665]], "relaxed_in": "r²SCAN", "starting_structure": "a calculated one, made by putting other elements into a structure from the Materials Project or the Crystallography Open Database and relaxing it with the learned potential PET-OMat"}, "ground_state": {"method": "r²SCAN", "program": "dft", "energy_above_hull_meV_per_atom": 0, "magnetic_order": "none"}, "notes_on_the_results": {"notes": ["The free electrons' plasma energy is 3.33 eV (3.4 along a, 2.7 along b and 3.8 along c). The plasmon is given for light polarised along c, where the crystal conducts best. That polarisation's ε₁ first rises through zero at 1.04 eV, but with an ε₂ of 24 that is too damped to count as a plasmon. The lowest zero that is sharp, or has little loss, is the plasmon at 16.16 eV.", "For light polarised along c, the ε₂ of the transitions between bands is already over 1 at 0.3 eV, the lowest energy that is looked at, so no onset is given. A clear window, in which it stays under 1 just above the plasmon, is looked for only where the plasmon lies under 5 eV.", "The absorption of a small sphere of it in water has no strong, clear peak between 0.5 and 5 eV, but rises to 39 μm² per μm³ by 5 eV. The sphere's plasmon needs ε₁ near −3.5 and a small ε₂.", "From 4.73 eV to 5.18 eV, ε₁ is negative for one polarisation and positive for another, and that is the widest of several such stretches. But to count as hyperbolic it has to be larger in size than ε₂ in both, and no such range is 0.05 eV wide. Within that stretch it comes nearest at 5.01 eV, where ε is 0.78 + 12i along a, 0.15 + 13i along b and −0.81 + 13i along c.", "The remaining notes are on the crystal's structure and ground state.", "Learned potentials relaxed some other structures of this formula and put them higher, and DFT didn't calculate them, so one may still be lower."]}, "run_times": {"this_property": ["r²SCAN single point with independent-particle optics (10 atoms, 324 k-points, 74 empty bands): 18 min on 4 vCPUs (AMD EPYC)."]}}